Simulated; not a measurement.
{"formula": "YNiSb", "space_group": "F-43m", "property": "point defect", "of": {"defect": "C on Sb's site"}, "method": {"name": "HSE06 supercell at one k-point, with the atoms held where r²SCAN left them after a search in PBEsol, and corrected for its size", "program": "VASP 6.6.1, with our DFT code for the band gap and the permittivities, our DFT code for the step to the valence-band top, and pydefect 0.10.1 for the correction", "known_error": "Only two deep acceptors' levels were checked, which were 0.06 and 0.13 eV deeper than measured. Any check of this hybrid's levels against measurement, here or in the notes, used r²SCAN's step from the supercell's highest filled level to the valence-band top. None was repeated with the hybrid's own step, which is used here. That step is calculated in our DFT code, and is taken to be the same in VASP."}, "notes": ["This method can miss carriers that trap themselves on low-spin Co in its oxides, so it may miss one on Ni here, and a shallow level may in truth be deep.", "Only the nearest neighbours are listed, so longer bonds may be left out.", "A shallow level's depth isn't the hybrid's own, since the model takes its mass and permittivity from the study in r²SCAN."], "caution": "The crystal's structure or ground state is in some doubt; see the notes after the results.", "values": {"host_band_gap_eV": 0.44, "stable_charges": [0, -1], "transition_levels": [{"charges": "0/-1", "above_valence_band_eV": 0.02, "below_conduction_band_eV": 0.42, "kind": "shallow acceptor"}]}, "structure": {"cell": {"a": 6.33}, "sites": [["Y", "4a", 0, 0, 0], ["Ni", "4c", 0.25, 0.25, 0.25], ["Sb", "4b", 0.5, 0.5, 0.5]], "relaxed_in": "r²SCAN", "starting_structure": "a measured one from the Crystallography Open Database"}, "ground_state": {"method": "r²SCAN", "program": "our DFT code", "energy_above_hull_meV_per_atom": 0, "magnetic_order": "none"}, "notes_on_the_results": {"notes": ["Charges from +3 to −1 were calculated, in a supercell of 48 atoms whose images lie 11.0 Å apart. There, at one mean-value k-point, away from Γ, VASP relaxed 16 defect structures with PBEsol, and then, with r²SCAN, the best at each charge that the defect held. A relaxation stops, often at its first step in the second functional, once it is predicted to gain under 4 meV more in the first or 8 meV in the second, and that gain is counted. One that runs out of steps may have up to 50 meV left. The size correction (after Kumagai and Oba) uses a static permittivity of 19.7.", "VASP then ran HSE06 on four of the defect's structures and on the perfect cell, with the atoms held. Those are the states that were stable in r²SCAN or might become so, and the hybrid hasn't tested any other charge. The valence-band top is the perfect cell's highest level, moved by HSE06's own step from its k-point to the true top, and the gap of 0.4 eV is HSE06's by our DFT code. These values leave out spin–orbit coupling, which narrows the ground state's gap by 0.04 eV. The step from the perfect cell's highest filled level to the valence-band top is 0.62 eV, by two HSE06 runs in our DFT code on r²SCAN's structures: the perfect supercell at its one k-point, and the crystal's own cell on a k-mesh. Having only one k-point shifts that level, usually downwards through the exact exchange, and counting the step from it cancels that error.", "As the Fermi level rises through the gap, the defect's charge goes from 0 to −1. (0/−1) is shallow: no deeper state of its hole was found, and a hydrogen-like model with a calculated band mass of 0.49 free-electron masses binds it by roughly 0.017 eV. No positive state was found to be stable in the gap (though the crossing (+2/−1) lies only 0.03 eV inside the valence band).", "Counting from the valence-band top, the study from r²SCAN's energies, in the same gap, has (+2/−1) unsettled at 0.16 eV.", "At a charge of −1, it has 4 Ni at 2.79 to 2.87 Å and 6 Y at 2.91 to 2.97 Å, where Sb had 4 Ni at 2.74 Å and 6 Y at 3.17 Å.", "At least one of VASP's SCFs in the hybrid diverged. Our script discards such an SCF and tries again, with gentler mixing or else by direct minimisation (ALGO = All), which the inputs here may not show. A retry can fail too, or end in an electronic state that isn't the lowest.", "The remaining notes are on the crystal's structure and ground state.", "Without spin–orbit coupling, a narrow gap in r²SCAN of a compound of Sb, Te, Hg or Tl can be too wide as well as too narrow."]}, "run_times": {"this_property": ["Our DFT code, r²SCAN single point (3 atoms, 5×5×5 k-mesh): 6 s on 4 vCPUs (AMD EPYC).", "Our DFT code, HSE06 single point with band energies (3 atoms, 6×6×6 k-mesh, bands at 1 k-point): 15 s on 16 vCPUs (AMD EPYC).", "Our DFT code, r²SCAN single point with band energies (3 atoms, 7×7×7 k-mesh, bands at 4 k-points): 5 s on 4 vCPUs (AMD EPYC).", "Our DFT code, r²SCAN DFPT Γ-point phonons, permittivity and Born charges with their ground state (3 atoms, 7×7×7 k-mesh, further k-points of its own for the field's response): 22 s on 4 vCPUs (AMD EPYC).", "pydefect, finite-size charge corrections, 20 runs: 1 to 3 s each on 4 vCPUs (AMD EPYC), summing to 42 s.", "Our DFT code, HSE06 single point of the perfect supercell for the step to the valence-band top (48 atoms, 1 k-point): 34 s on 16 vCPUs (Intel Xeon).", "Our DFT code, HSE06 single point with band edges for the step to the valence-band top (3 atoms, 392 k-points): 17 s on 16 vCPUs (Intel Xeon).", "Its runs, timed or not, include those on the perfect crystal, and the semilocal search for the defect's structures."]}}